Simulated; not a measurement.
{"formula": "PdS2", "space_group": "Pbca", "property": "relaxed structure and ground state", "method": {"name": "optB86b-vdW", "program": "VASP 6.6.1", "in_general": "The crystal is relaxed with density functional theory in VASP, a plane-wave PAW code, using optB86b-vdW, a nonlocal van der Waals functional, with spin. DFT starts from a learned potential's guess (PET-MAD or PET-OMat) where that lies near the starting structure, and from the starting structure too where the guess goes far. A few collinear magnetic orders are tried wherever a moment survives, and the relaxation keeps the starting symmetry unless such an order lowers it. All this is at 0 K, for perfectly ordered crystals, without zero-point energy, spin–orbit coupling or a Hubbard U. VASP gives the energies, forces and stresses, and our own optimiser moves the atoms and the cell, with the stress corrected for the finite cutoff."}, "values": {"volume_Å3_per_atom": 19.1, "density_g_per_cm3": 4.94, "formation_energy_eV_per_atom": -0.31, "band_gap_eV": 0.0, "magnetic_order": "none"}, "structure": {"cell": {"a": 5.499, "b": 5.581, "c": 7.467}, "sites": [["Pd", "4a", 0, 0, 0], ["S", "8c", 0.1051, 0.1106, 0.4153]], "relaxed_in": "optB86b-vdW", "starting_structure": "a measured one from the Crystallography Open Database", "before_relaxation": {"space_group": "Pbca", "cell": {"a": 5.46, "b": 5.541, "c": 7.531}, "sites": [["Pd", "4a", 0, 0, 0], ["S", "8c", 0.107, 0.112, 0.425]]}}, "measured": ["Measured at an unlisted temperature: a = 5.460 Å, b = 5.541 Å and c = 7.531 Å (Grønvold and Røst, Acta Crystallographica 10, 329, 1957; COD 2310589). The relaxed volume is 0.6% larger. In the measured cell, the relaxed fractional coordinates put every atom within 0.08 Å of its measured place."], "notes_on_the_results": {"notes": ["Relaxed PdS₂: space group Pbca, 12 atoms in the primitive cell, 19.10 Å³ per atom, 4.94 g/cm³", "Neighbours: Pd has 6 S (4 at 2.34 and 2 at 3.21 Å) [PdS₄ square, angles 87 to 93°; 4 more S at 3.44 to 3.51 Å]. S has 1 S at 2.11 Å and 3 Pd (2 at 2.34 and 1 at 3.21 Å). The shortest Pd–Pd distance is 3.92 Å.", "The strongest bonds, judged by their lengths, form layers, and the shortest contact between those is Pd–S at 3.21 Å.", "Formation energy: −0.310 eV per atom, from fcc Pd (space group Fm-3m, ferromagnetic in optB86b-vdW, unlike the real metal) and orthorhombic S₈ (space group Fddd).", "Magnetism: no moments. No lower state came from starting with parallel spins.", "Band gap (optB86b-vdW): none, as the valence and conduction bands overlap, by at least 0.07 eV. The density of states at the Fermi level, averaged over about 0.1 eV, is 0.07 per eV per atom."]}, "run_times": {"this_calculation": ["VASP, optB86b-vdW single point, 3 runs (12 atoms, light settings): from 56 s (24 k-points, spin-polarised) to 2.6 min (96 k-points, spin-polarised) on 16 vCPUs (AMD EPYC), summing to 4.7 min.", "The learned potential PET-OMat, finite-difference Hessian to precondition DFT's relaxation, 3 runs (12 atoms): 9 to 10 s each on 4 vCPUs (AMD EPYC), summing to 28 s.", "VASP, optB86b-vdW relaxation, 3 runs (12 atoms): from 3.3 min (36 k-points, 5 steps) to 5.4 min (200 k-points, 3 steps) on 16 vCPUs, summing to 12 min.", "VASP, optB86b-vdW single point with band energies (12 atoms, 200 k-points, bands at 453 k-points): 10 min on 16 vCPUs (Intel Xeon).", "Together these used 7.3 vCPU-hours."]}}